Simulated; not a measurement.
{"formula": "CaSiO3", "space_group": "C2/c", "property": "self-trapping of a carrier as a small polaron", "of": {"carrier": "electron"}, "method": {"name": "r²SCAN supercell at one k-point, searched from several distortions in PBEsol, with the carrier's self-interaction avoided by taking its energy from an orbital of the distorted, neutral cell and its forces from a run with a twentieth of it, and corrected for the cell's size", "program": "VASP 6.6.1, with our DFT code for the permittivities, and pydefect 0.10.1 for the correction", "known_error": "In 34 cases in oxides and halides, of which only three were free holes, it agreed with measurement on whether a carrier traps itself."}, "notes": ["The remaining notes are on the crystal's structure and ground state.", "A real form can lie above another if it is made at high pressure or temperature. DFT can also misrank two forms, as r²SCAN puts rutile above anatase, and hcp Co above bcc.", "The gap in r²SCAN is typically 20 to 30% too narrow, by our tests."], "caution": "The crystal's structure or ground state is in some doubt; see the notes after the results.", "values": {"trapping_energy_eV": null}, "structure": {"cell": {"a": 6.826, "b": 11.846, "c": 19.59, "beta": 90.65}, "sites": [["Ca", "4a", 0, 0, 0], ["Ca", "4e", 0, 0.0045, 0.25], ["Ca", "4e", 0, 0.3288, 0.25], ["Ca", "4e", 0, 0.6578, 0.25], ["Ca", "8f", 0.0111, 0.3355, 0.5004], ["Si", "8f", 0.0933, 0.1703, 0.6279], ["Si", "8f", 0.2016, 0.2027, 0.1222], ["Si", "8f", 0.2066, 0.4615, 0.1249], ["O", "8f", 0.0517, 0.0574, 0.8739], ["O", "8f", 0.0561, 0.2815, 0.8748], ["O", "8f", 0.1096, 0.3327, 0.1237], ["O", "8f", 0.1452, 0.1491, 0.1936], ["O", "8f", 0.1523, 0.1546, 0.0479], ["O", "8f", 0.1547, 0.4876, 0.6974], ["O", "8f", 0.1581, 0.4849, 0.5524], ["O", "8f", 0.1911, 0.1721, 0.7022], ["O", "8f", 0.2009, 0.1703, 0.5565]], "relaxed_in": "r²SCAN", "starting_structure": "a measured one from the Crystallography Open Database"}, "ground_state": {"method": "r²SCAN", "program": "our DFT code", "energy_above_hull_meV_per_atom": 17, "magnetic_order": "none"}, "notes_on_the_results": {"notes": ["The supercell has 180 atoms, and its images lie 11.8 Å apart. In that cell, at one mean-value k-point, away from Γ, VASP relaxed four starting distortions with PBEsol, in which none gave a state that counts as trapped, and then the likeliest of them with r²SCAN. In r²SCAN, at that k-point, the undistorted cell's lowest empty orbital is 73% on O, 16% on Ca and 11% on Si, counting only what lies within spheres about the atoms, which would miss much of it if it is s-like. The electron's level is the energy of the lowest empty orbital of the distorted, neutral cell.", "Self-trapping energy: not settled, since the electron keeps mostly to one part of the cell, but no two atoms hold a fifth of its orbital, which is the least that counts as localised here.", "No starting structure that finished left the electron localised.", "The remaining notes are on the crystal's structure and ground state.", "The crystal lies 17 meV per atom above another structure of this formula, a measured one (COD 9005777) in space group P-1."]}, "run_times": {"this_property": ["Our DFT code, r²SCAN single point (60 atoms, 12 k-points): 9 s on 16 vCPUs (AMD EPYC).", "Our DFT code, r²SCAN DFPT Γ-point phonons, permittivity and Born charges with their ground state (60 atoms, 12 k-points, further k-points of its own for the field's response): 4.5 min on 16 vCPUs (AMD EPYC).", "pydefect, finite-size charge corrections, 3 runs: 7 s each on 4 vCPUs (AMD EPYC), summing to 21 s."]}}